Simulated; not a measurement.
{"formula": "IrPd12Pt3", "space_group": "P4/mmm", "property": "relaxed structure and formation energy", "method": {"name": "r²SCAN", "program": "our DFT code", "known_error": "On alloys and other crystals with few anions or none in our tests, it missed measured formation enthalpies by 0.05 eV per atom and volumes by 1.5% on average. Its competing phases and elements may have used any of our builds. Put on one zero, their energies agreed within 0.13 meV per atom in nine of ten, but about one magnetic run in fifty ended in another state."}, "notes": ["A learned potential took the relaxation's first steps, and DFT finished it. No distortion of lower symmetry was looked for, except any that an order of spins or orbitals brings, so the crystal may be unstable against one.", "The values with spin–orbit coupling rest on a further run, with no atom moved and the spins started along c. All the others leave it out. In our tests on six compounds, our DFT code and VASP differed by 0.01 eV per atom on average in the coupling's effect on the formation energy.", "The hull is built from a list of measured and predicted phases of these elements, in the same method. Most of those were relaxed by a learned potential and then loosely by DFT, which in a few left the potential's cell as it was.", "In our tests the cohesive energies of 22 transition metals missed by 0.4 eV per atom on average, and a compound carries its elements' errors in proportion.", "The states at the Fermi level are averaged over about 0.1 eV.", "A label such as Pd1 counts that element's sites, in the structure's order.", "The formation energy is relative to fcc Ir, fcc Pd (ferromagnetic in r²SCAN, unlike the real metal; the moments lower that metal by about 10 meV per Pd atom) and fcc Pt.", "Our list of phases has no other structure of this formula, so none was compared.", "The magnetic orders were compared without spin–orbit coupling, which is strong on Pt, and can change which is lowest."], "caution": "Some of these results are doubtful; see the notes after them.", "values": {"formation_energy_eV_per_atom": 0.022, "energy_above_hull_meV_per_atom": 42, "cohesive_energy_eV_per_atom": 4.56, "band_gap_eV": 0.0, "states_at_fermi_level_per_eV_per_atom": 1.52, "unenhanced_sommerfeld_coefficient_mJ_per_K2_per_mol_of_atoms": 3.58, "density_g_per_cm3": 14.3, "volume_Å3_per_atom": 14.92, "magnetic_order": "ferromagnetic", "kind_of_order_is_decided_in_this_method": false, "net_moment_μB_per_formula_unit": 3.88, "formation_energy_with_spin_orbit_eV_per_atom": 0.011, "band_gap_with_spin_orbit_eV": 0.0, "states_at_fermi_level_with_spin_orbit_per_eV_per_atom": 1.61, "dimensions_of_bonding": 3, "is_polar": false, "nearest_neighbours_Å": {"Ir–Pd": 2.73, "Pd–Pd": 2.73, "Pd–Pt": 2.76}, "neighbours": {"Ir": "12 Pd (8 at 2.73 and 4 at 2.76 Å) [cuboctahedron]", "Pd1": "8 Pd at 2.73 Å and 4 Ir at 2.76 Å [cuboctahedron]", "Pd2, Pd3 and Pd5": "4 Pt at 2.76 to 2.78 Å and 8 Pd at 2.76 to 2.78 Å [cuboctahedron]", "Pd4": "2 Ir at 2.73 Å, 8 Pd (2 at 2.73, 4 at 2.76 and 2 at 2.78 Å) and 2 Pt at 2.78 Å [cuboctahedron]", "Pt1 and Pt2": "12 Pd at 2.76 to 2.78 Å [cuboctahedron]"}, "shortest_distances_of_other_pairs_Å": {"Ir–Pt": 3.89, "Ir–Ir": 3.9, "Pt–Pt": 3.9}, "lowest_mixture_of_other_formulas": [{"formula": "Pd3Pt", "space_group": "Cmmm", "share_of_atoms": 0.562, "formation_energy_eV_per_atom": -0.026, "structure_is_by_analogy": true}, {"formula": "Pd7Pt", "space_group": "Fm-3m", "share_of_atoms": 0.375, "formation_energy_eV_per_atom": -0.015, "structure_is_from": "Alexandria"}, {"formula": "Ir", "share_of_atoms": 0.062}], "energy_above_that_mixture_meV_per_atom": 42}, "structure": {"cell": {"a": 3.904, "c": 15.657}, "sites": [["Ir", "1a", 0, 0, 0], ["Pd", "1c", 0.5, 0.5, 0], ["Pd", "1d", 0.5, 0.5, 0.5], ["Pd", "2h", 0.5, 0.5, 0.2487], ["Pd", "4i", 0, 0.5, 0.122], ["Pd", "4i", 0, 0.5, 0.3747], ["Pt", "1b", 0, 0, 0.5], ["Pt", "2g", 0, 0, 0.2486]], "relaxed_in": "r²SCAN", "before_relaxation": {"source": "a calculated one from the Alexandria database", "space_group": "P4/mmm", "cell": {"a": 3.944, "c": 15.761}, "sites": [["Ir", "1a", 0, 0, 0], ["Pd", "1c", 0.5, 0.5, 0], ["Pd", "1d", 0.5, 0.5, 0.5], ["Pd", "2h", 0.5, 0.5, 0.2486], ["Pd", "4i", 0, 0.5, 0.1221], ["Pd", "4i", 0, 0.5, 0.3745], ["Pt", "1b", 0, 0, 0.5], ["Pt", "2g", 0, 0, 0.2486]]}}, "notes_on_the_results": {"notes": ["The magnetic order is undecided, since the lowest states are too close to rank with confidence. DFT often gives a metal weak moments that the real one lacks, so this one's may not be real.", "Spin–orbit coupling takes its largest spin moment from 0.62 to 0.17 μB."]}, "run_times": {"relaxation_and_ground_state": ["The learned potential PET-MAD, first guess at the structure, which DFT may not use (16 atoms): 10 s on 4 vCPUs (AMD EPYC).", "Our DFT code, r²SCAN single point, 2 runs (16 atoms): 27 s (243 k-points, light settings) and 61 s (32 k-points, spin-polarised) on 4 vCPUs (Intel Xeon).", "Our DFT code, r²SCAN single point, 14 runs (16 atoms): from 14 s (243 k-points, spin-polarised, light settings) to 43 s (864 k-points, spin-polarised) on 16 vCPUs (Intel Xeon), summing to 4.7 min.", "Our DFT code, r²SCAN relaxation, 4 runs (16 atoms): from 32 s (196 k-points, spin-polarised, 4 steps) to 89 s (864 k-points, spin-polarised, 5 steps) on 16 vCPUs (Intel Xeon), summing to 3.3 min.", "Our DFT code, r²SCAN single point with band energies (16 atoms, 864 k-points, bands at 111 k-points, spin-polarised): 80 s on 16 vCPUs (Intel Xeon).", "Our DFT code, r²SCAN single point with density of states (16 atoms, 98 k-points, 784-point k-mesh for the density of states, spin-polarised): 32 s on 16 vCPUs (Intel Xeon).", "Our DFT code, r²SCAN+SOC single point with density of states (16 atoms, 98 k-points, 784-point k-mesh for the density of states): 2.0 min on 16 vCPUs (Intel Xeon).", "Together these used 3.3 vCPU-hours."]}}